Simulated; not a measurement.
{"step": "H in the O vacancy → the vacancy + H on a nearby anion, in a cell of charge +1", "site": "a vacancy of O", "place": "2.6 Å into the amorphous In₂O₃ from interface 2, amorphous In₂O₃ over amorphous HfO₂", "stack": "amorphous HfO₂ on amorphous In₂O₃", "series": ["the reactions of one O vacancy (at O53, a vacancy of O) in a stack of amorphous HfO₂ on amorphous In₂O₃, by the reagent", "the step H in the O vacancy → the vacancy + H on a nearby anion, in a cell of charge +1, at the O vacancy of amorphous In₂O₃ in a stack of amorphous HfO₂ on amorphous In₂O₃, by its depth at interface 2, amorphous In₂O₃ over amorphous HfO₂"], "model": "The clean cell has 250 atoms and is 11.0 × 11.0 Å in the plane. It repeats 14 Å of amorphous In₂O₃ and 12 Å of amorphous HfO₂, with no vacuum. The periodic stack has 14 Å of amorphous In₂O₃ and 12 Å of amorphous HfO₂, with two abrupt interfaces and no hydrogen. Both glasses were melted and quenched together, with walls to keep their cations from mixing, on the learned potential NEP89, and then annealed on the learned potential PET-MAD, while a restraint kept the layers from polarising along the normal. This one was chosen from 8 that r²SCAN relaxed, by their energies, gaps, built-in fields and odd coordinations. r²SCAN aged it by keeping whichever of 420 local disturbances lowered it without ordering the glass further, and relaxed its atoms and its period at a fixed area. It is one model of many possible local structures.", "method": "Plane-wave PAW DFT in our DFT code, with waves that fade out about a cutoff of 510 eV and end at 561, the one k-point (¼, ¼, ¼) and 0.01 eV of Gaussian smearing. A model of springs sketched routes for this step, with its possible partners and the sides from which they meet. A learned potential followed those, and proposed 4 routes. The meta-GGA r²SCAN took a single point at each one's top, and relaxed the ends of each, with all atoms free in a fixed lattice. It ran a climbing-image nudged elastic band of five inner images on 3 of them, and the one with about the lowest top is given, with a preference for the named bonds and for low ends. The screened hybrid HSE06 then relaxed that route's ends and band again. The values in the double range-separated hybrid HISS are single points on HSE06's structures. A charge's periodic images are removed by this study's own solution of Komsa and Pasquarello's model for layered dielectrics. A band edge is the bulk's in the same functional, lined up by the potential in its layer. Every functional's start, top and end were solved with a search for lower electronic states. This is one step at one site of one model, and another mechanism can be lower. The energies have no vibrations, tunnelling or temperature.", "known_errors": "Against 10 measured activation energies of H₂'s reaction with dangling bonds and of the H's loss, with zero-point terms, HSE06 was 0.35 eV off on average (16% of their size). That missed our marks, but beat predicting no change between like cases. The others' mean misses were: HISS 0.36 eV (17%), r²SCAN 0.39 eV (18%). At the Si and Ge of a channel, its barriers counted from H₂ in the gas were on average 0.33 eV too low (21%), and its energies to free an H atom 0.48 eV too high (18%). Some of the measured barriers count from H₂ dissolved in the oxide, which could move that first error by 0.1 eV (6%) either way. Those are all in Si, SiGe, SiC or SiO₂, and no other material's, passivant's or step's energy was checked. In 162 cases drawn at random, a wider search from another seed found a top over 0.1 eV lower in r²SCAN for 11, by up to 1.05 eV (65% of its barrier). In 124 cases, VASP's r²SCAN barrier on the same structures differed by 0.01 eV on average (0.9%).", "notes": ["In HSE06 O54 has left its own site at the end, and lies 0.9 Å from the vacancy's. So the vacancy has moved, and the energies that use the end include that move.", "In HSE06 and r²SCAN an atom over 5 Å away moves by over 0.4 Å between the ends, so the energies may include a change in the stack itself.", "The two paths differ in whether In2–O54, In10–O176, In28–O122, In51–O83, In10–O77, In22–O75, In40–O176, In51–O61 and In49–O223 change, so some of the functionals' spread may come from that.", "In HSE06, HISS and r²SCAN the end has two electrons in the stack's own bands, or on atoms further from the site. Its energy then may depend on this thin cell, so no barrier or reaction energy uses it."], "conventions": "The reaction energy is the end's less the start's. Each is this route's own local minimum, with the reactants or the products side by side, and their lowest form can lie well under it. Atoms keep their numbers in the clean stack, but for added ones and the site's own H, which follow those, and z runs across the layers. Each near atom is given in one periodic image, so a bond may cross the cell's edge. An IAO charge is an atom's charge in our DFT code's intrinsic atomic orbitals. This thin cell's gap is wider than the bulk's, so it can hold a carrier on atoms that it would leave in a thick layer.", "bonds_in_HSE06": {"broken": ["In2–O54", "In10–O176", "In14–H251", "In19–O209", "In22–O54", "In25–H251", "In28–O122", "In39–O125", "In45–O223", "In51–O83"], "formed": ["In16–O74", "In22–O75", "In22–O240", "In28–O125", "In33–O184", "In40–O176", "In51–O61", "O54–H251"]}, "barrier_eV": {"HSE06": 1.33, "HISS": 1.69, "r²SCAN": 1.22}, "agreement_of_the_functionals": {"spread_of_the_barrier": "0.47 eV, or 35% of HSE06's barrier"}, "paths": {"HSE06": {"distance_along_it_angstrom": [0.0, 1.14, 2.06, 3.01, 4.07, 5.32, 6.37], "uncorrected_energy_eV": [0.0, 0.07, 0.08, 0.29, 1.35, -0.73, -0.98], "lengths_angstrom": {"In2–O54": [2.2, 2.21, 2.25, 2.14, 2.25, 3.02, 3.45], "In10–O176": [2.33, 2.34, 2.35, 2.34, 2.34, 2.51, 3.14], "In14–H251": [1.92, 1.92, 1.95, 2.19, 2.37, 2.41, 2.4], "In16–O74": [3.08, 2.94, 2.79, 2.62, 2.54, 2.47, 2.42], "In19–O209": [2.33, 2.63, 2.78, 2.86, 2.89, 2.92, 3.03], "In22–O54": [2.22, 2.22, 2.23, 2.52, 3.29, 3.47, 3.7], "In22–O75": [2.55, 2.54, 2.52, 2.51, 2.31, 2.27, 2.23], "In22–O240": [3.15, 3.07, 3.0, 2.42, 2.37, 2.32, 2.3], "In25–H251": [2.02, 2.02, 2.01, 1.89, 2.04, 2.99, 3.14], "In28–O122": [2.28, 2.29, 2.32, 2.52, 2.73, 2.72, 2.79], "In28–O125": [2.88, 2.4, 2.35, 2.29, 2.25, 2.25, 2.24], "In33–O184": [2.78, 2.58, 2.49, 2.42, 2.38, 2.42, 2.41], "In37–H251": [2.72, 2.79, 2.87, 2.62, 2.23, 2.51, 2.65], "In39–O125": [2.28, 2.95, 3.16, 3.25, 3.29, 3.32, 3.43], "In40–O176": [3.01, 3.01, 3.01, 3.04, 3.07, 3.0, 2.4], "In45–O223": [2.47, 2.52, 3.22, 3.36, 3.32, 3.22, 3.27], "In51–O61": [3.1, 2.49, 2.33, 2.35, 2.37, 2.36, 2.3], "In51–O83": [2.32, 2.63, 2.82, 2.79, 2.69, 2.72, 2.85], "O54–H251": [2.55, 2.56, 2.56, 2.36, 1.35, 0.96, 0.98]}}, "r²SCAN": {"distance_along_it_angstrom": [0.0, 1.28, 2.54, 3.53, 4.17, 5.05, 5.8], "uncorrected_energy_eV": [0.0, 0.05, 0.25, 1.21, -0.29, -0.89, -0.95], "lengths_angstrom": {"In10–O77": [2.21, 2.2, 2.23, 2.25, 2.36, 2.35, 2.62], "In14–H251": [1.97, 1.95, 2.23, 2.33, 2.36, 2.42, 2.41], "In16–O74": [2.99, 2.8, 2.6, 2.52, 2.47, 2.43, 2.44], "In19–O209": [2.3, 2.33, 2.55, 2.61, 2.65, 2.71, 2.7], "In22–O54": [2.21, 2.23, 2.38, 3.18, 3.26, 3.39, 3.37], "In22–O240": [3.12, 3.17, 2.52, 2.43, 2.4, 2.33, 2.31], "In25–H251": [2.0, 1.99, 1.89, 2.07, 2.59, 3.34, 3.73], "In28–O125": [2.89, 2.9, 2.4, 2.32, 2.3, 2.31, 2.31], "In33–O184": [2.88, 2.66, 2.44, 2.38, 2.39, 2.41, 2.39], "In37–H251": [2.59, 2.81, 2.4, 2.16, 2.31, 2.53, 2.58], "In39–O125": [2.29, 2.32, 2.96, 3.08, 3.11, 3.16, 3.17], "In45–O223": [2.41, 3.42, 3.6, 3.59, 3.56, 3.53, 3.62], "In49–O223": [3.68, 2.62, 2.47, 2.48, 2.53, 2.57, 2.48], "O54–H251": [2.5, 2.54, 2.33, 1.42, 0.97, 0.97, 0.97]}}}, "hydrogen's_vibrations_in_r²SCAN": {"moving_atoms_with_all_others_held": ["H251"], "harmonic_modes_per_cm": {"start": [702, 1084, 1260], "top": ["1262i", 682, 1045], "end": [740, 898, 3502]}, "zero_point_energy_to_add_eV": {"barrier": {"H": -0.082, "D": -0.058}, "reverse_barrier": {"H": -0.212, "D": -0.15}, "reaction_energy": {"H": 0.13, "D": 0.092}}}, "rates": {"about": "Estimates as (kT/h) exp(−barrier/kT), with any zero-point term above, and with no entropy or tunnelling. They are for atoms that already lie as at that end, so the supply of a reactant isn't in them. A barrier under 0.15 eV has none, nor has a path with no top between its ends, or an end that is held or that lies over a dip. The isotope ratio is from the harmonic partition functions of the modes above. An error of 0.1 eV is a factor of 18 at 125 °C, and of 6 at 400 °C.", "forward at 125 °C": {"log10_per_second": {"HSE06": -2.9, "HISS": -7.4, "r²SCAN": -1.5}, "spread_in_decades": 5.9, "rate_over_that_with_D_for_every_moving_H": 2.1}, "forward at 400 °C": {"log10_per_second": {"HSE06": 3.8, "HISS": 1.1, "r²SCAN": 4.6}, "spread_in_decades": 3.5, "rate_over_that_with_D_for_every_moving_H": 1.6}}, "electrons_in_HSE06": {"gap of amorphous In₂O₃, eV": 2.04, "start": {"iao_charges": {"H251": -0.23, "In14": 1.14, "In25": 1.13, "In9": 1.2, "In37": 1.21, "O54": -0.81}, "localised orbitals over the valence edge of amorphous In₂O₃": [{"eV": 0.0, "spin": "both", "filling": 1.0, "largest_shares": {"H251": 0.23, "O54": 0.1, "O77": 0.09, "O63": 0.07}}]}, "top": {"iao_charges": {"H251": 0.08, "In14": 1.24, "In25": 0.93, "In9": 1.18, "In37": 1.19, "O54": -0.8}, "localised orbitals over the valence edge of amorphous In₂O₃": [{"eV": 2.11, "spin": "both", "filling": 1.0, "largest_shares": {"H251": 0.21, "O54": 0.15, "In25": 0.08, "O63": 0.07}}]}, "end": {"iao_charges": {"H251": 0.36, "In14": 1.24, "In25": 1.19, "In9": 1.19, "In37": 1.2, "O54": -0.76}}}, "ends_in_HSE06": {"start": [{"atom": "H251", "bonds_angstrom": {"In14": 1.916, "In25": 2.021}, "bond_angles_degrees": [116.8]}, {"atom": "In14", "bonds_angstrom": {"H251": 1.916, "O216": 2.124, "O82": 2.174, "O215": 2.179, "O54": 2.187, "O77": 2.358}}, {"atom": "In25", "bonds_angstrom": {"H251": 2.021, "O80": 2.118, "O77": 2.136, "O63": 2.155, "O192": 2.176, "O182": 2.185}}, {"atom": "In9", "bonds_angstrom": {"O63": 2.113, "O211": 2.115, "O213": 2.133, "O71": 2.197, "O94": 2.238}}, {"atom": "In37", "bonds_angstrom": {"O54": 2.158, "O240": 2.186, "O223": 2.19, "O80": 2.195, "O71": 2.197, "O83": 2.252}}, {"atom": "O54", "bonds_angstrom": {"In37": 2.158, "In14": 2.187, "In2": 2.198, "In22": 2.219}, "bond_angles_degrees": [96.9, 98.7, 102.7, 110.6, 117.0, 128.8]}], "end": [{"atom": "H251", "bonds_angstrom": {"O54": 0.977}}, {"atom": "In14", "bonds_angstrom": {"O216": 2.066, "O215": 2.08, "O82": 2.102, "O54": 2.113}, "bond_angles_degrees": [95.3, 101.5, 106.0, 111.5, 112.0, 128.7]}, {"atom": "In25", "bonds_angstrom": {"O77": 2.046, "O63": 2.094, "O80": 2.123, "O182": 2.178, "O192": 2.231}}, {"atom": "In9", "bonds_angstrom": {"O213": 2.125, "O63": 2.13, "O94": 2.137, "O211": 2.173, "O71": 2.176}}, {"atom": "In37", "bonds_angstrom": {"O223": 2.105, "O83": 2.131, "O54": 2.16, "O80": 2.168, "O71": 2.226, "O240": 2.317}}, {"atom": "O54", "bonds_angstrom": {"H251": 0.977, "In14": 2.113, "In37": 2.16}, "bond_angles_degrees": [94.4, 109.3, 148.4]}]}, "near_atoms_in_HSE06_angstrom": {"start": {"H251": [-0.16, 0.15, -0.38], "O54": [1.75, 0.03, 1.31], "In25": [-0.57, -1.61, -1.29], "In37": [0.05, -1.08, 2.04], "In14": [1.57, 0.9, -0.69], "In9": [-2.27, 1.21, 0.01], "O71": [-1.78, 0.11, 1.85], "O77": [1.4, -1.09, -1.95], "O211": [-0.73, 2.55, -0.51], "O63": [-2.46, -0.62, -1.03], "O80": [-0.55, -2.6, 0.58], "O240": [1.67, -2.54, 2.3], "In2": [1.98, 1.61, 2.82], "O192": [-0.83, -0.85, -3.32], "O82": [3.55, -0.01, -0.77], "O216": [1.95, 2.73, 0.32], "O215": [1.52, 1.64, -2.74], "O223": [0.45, 0.4, 3.6], "In45": [-1.52, 1.8, 3.1], "Hf151": [1.12, -0.21, -3.85], "O73": [0.12, 3.05, 2.73], "In16": [1.21, -3.74, 0.68], "In40": [-2.75, 0.3, -3.03], "In35": [0.27, 3.95, 0.77], "In22": [3.88, -0.57, 1.23], "O83": [-1.24, -2.26, 3.46], "O122": [4.01, 1.4, 2.02], "In10": [3.49, -1.73, -2.06], "In52": [-3.1, -1.05, 3.43], "In11": [-0.31, -0.54, 5.25], "In33": [-2.19, -4.66, -1.36], "O184": [0.26, 5.07, -1.05], "In28": [3.81, 3.39, 0.92], "In36": [5.39, 0.95, -1.26], "O75": [4.88, -2.77, 0.41], "O248": [4.65, 2.6, -2.27], "O176": [-5.27, -1.07, -2.11], "O209": [-5.34, 2.81, 0.24], "In19": [-4.0, 4.51, 1.1], "In51": [-0.6, -3.6, 5.23], "O74": [3.7, 5.49, 1.03], "O125": [-5.11, 3.64, 2.89], "In39": [-3.72, 4.77, 4.31], "O61": [0.35, -2.95, 8.11]}, "top, those over 0.1 Å from the start": {"H251": [0.0, 0.0, 0.0], "O54": [0.93, 0.5, 0.84], "In25": [-0.51, -1.54, -1.23], "In14": [1.85, 1.18, -0.88], "O71": [-1.84, 0.21, 1.84], "O77": [1.4, -0.99, -2.02], "O80": [-0.53, -2.79, 0.72], "O240": [2.05, -2.12, 1.94], "In2": [1.83, 1.69, 2.53], "O82": [3.51, -0.12, -0.74], "O216": [2.04, 2.97, 0.25], "O215": [1.51, 1.67, -2.85], "O223": [0.93, 0.11, 3.54], "In45": [-1.76, 1.99, 2.99], "O73": [0.02, 3.05, 2.68], "In16": [1.38, -3.75, 0.76], "In35": [0.26, 4.05, 0.75], "In22": [3.91, -0.86, 1.19], "O83": [-1.16, -2.05, 3.47], "O122": [3.75, 1.11, 1.93], "In10": [3.44, -1.75, -2.15], "In52": [-3.05, -0.96, 3.41], "In11": [-0.26, -0.51, 5.1], "In33": [-2.01, -4.63, -1.24], "O184": [0.08, 5.24, -1.02], "In28": [3.9, 3.64, 0.92], "In36": [5.36, 0.84, -1.3], "O75": [4.94, -2.82, 0.52], "O248": [4.58, 2.47, -2.41], "O209": [-5.59, 2.52, 0.05], "In19": [-3.97, 4.58, 1.27], "In51": [-0.45, -3.59, 5.57], "O74": [3.38, 5.71, 1.04], "O125": [-5.52, 3.58, 2.52], "In39": [-3.48, 5.1, 4.61], "O61": [0.29, -3.05, 7.75]}, "end, those over 0.1 Å from the start": {"H251": [-0.03, 1.06, 0.22], "O54": [0.55, 0.28, 0.24], "In37": [-0.01, -1.0, 1.88], "In14": [2.09, 1.2, -0.88], "In9": [-2.51, 1.3, 0.01], "O71": [-1.82, 0.29, 1.8], "O77": [1.29, -1.02, -2.07], "O63": [-2.29, -0.58, -0.97], "O80": [-0.45, -2.65, 0.54], "O240": [2.05, -2.05, 1.87], "In2": [2.06, 1.71, 2.99], "O192": [-0.91, -0.87, -3.38], "O82": [3.57, -0.3, -0.87], "O216": [2.05, 2.98, 0.16], "O223": [0.88, 0.11, 3.43], "In45": [-1.72, 2.04, 2.99], "Hf151": [1.01, -0.18, -3.92], "In16": [1.39, -3.74, 0.76], "In40": [-2.88, 0.17, -3.0], "In35": [0.33, 4.02, 0.81], "In22": [3.93, -0.95, 1.13], "O83": [-1.14, -2.03, 3.37], "O122": [3.59, 1.05, 1.73], "In10": [3.18, -1.92, -2.24], "In52": [-3.03, -0.91, 3.36], "In11": [-0.26, -0.53, 5.06], "In33": [-1.99, -4.69, -1.27], "O184": [0.11, 5.17, -1.0], "In28": [3.89, 3.69, 0.87], "In36": [5.36, 0.8, -1.35], "O75": [5.01, -2.81, 0.53], "O248": [4.48, 2.43, -2.38], "O176": [-4.82, -0.99, -2.2], "O209": [-5.65, 2.48, 0.03], "In19": [-3.97, 4.65, 1.33], "In51": [-0.39, -3.61, 5.62], "O74": [3.27, 5.76, 0.99], "O125": [-5.56, 3.61, 2.49], "In39": [-3.4, 5.14, 4.69], "O61": [0.3, -3.06, 7.74]}}, "other_routes_in_r²SCAN": ["Its top lies 0.05 eV under the given one's.", "Its top lies 0.07 eV over the given one's."], "run_times": ["r²SCAN relaxation in our DFT code (250 atoms): 114 s on 16 vCPUs (AMD EPYC).", "r²SCAN single point with a search for lower states in our DFT code, 4 runs (250 atoms): 163 to 471 s each on 32 vCPUs (AMD EPYC, Intel Xeon).", "sketches of the reaction's routes from a model of springs: 4 s on 2 vCPUs (AMD EPYC).", "searches for saddles and their ends with a learned potential, and not DFT (250 atoms): 30 s on one shared H100.", "r²SCAN single point in our DFT code, 4 runs (250 atoms): 58 to 135 s each on 16 vCPUs (AMD EPYC, Intel Xeon).", "r²SCAN relaxation of a reaction's end in our DFT code, 8 runs (250 atoms): 186 to 627 s each on 16 vCPUs (AMD EPYC, Intel Xeon).", "r²SCAN elastic band in our DFT code, 3 runs (250 atoms): 843 to 957 s each on 32 vCPUs (AMD EPYC).", "HSE06 relaxation in our DFT code (250 atoms): 29 s on one H200.", "HSE06 single point with a search for lower states in our DFT code, 4 runs (250 atoms): 55 to 62 s each on one H200.", "HSE06 relaxation of a reaction's end in our DFT code, 2 runs (250 atoms): 26 to 33 s each on one H200.", "HSE06 elastic band in our DFT code (250 atoms): 163 s on one H200.", "HISS single point with a search for lower states in our DFT code, 4 runs (250 atoms): 74 to 83 s each on one H200.", "r²SCAN displacements of hydrogen in our DFT code, 3 runs (250 atoms): 230 to 362 s each on 16 vCPUs (AMD EPYC, Intel Xeon)."]}